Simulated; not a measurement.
{"formula": "Cr2MnAl", "space_group": "Immm", "property": "magnetocrystalline anisotropy and orbital moments", "method": {"name": "r²SCAN with spin–orbit coupling, in the projected form, by second variation, summed by tetrahedra", "program": "dft", "known_error": "On 20 ferromagnetic metals in our tests, given their measured structures and orders, it had the measured easy direction for 16 and the anisotropy constant within a factor of two for 10, but another order can reverse its sign. r²SCAN has no unique form for spins that can tilt. On 60 random magnets with small cells, in the DFT code but with smearing, older PAW data and coarser k-meshes, the spin–orbit part in its multicollinear form, which we trust less, differed from the projected form's by a median of 21%, and had the other sign for 6. In the projected form, second variation came within 10% of self-consistent runs for 56 of the 58 of those that had both."}, "notes": ["In the calculated order, spins are opposed in all of the Cr–Mn pairs at 2.58 Å and in all of the Cr–Cr pairs at 2.62 Å. The real crystal's pattern can be another.", "The anisotropy is for 0 K, and includes the dipolar energy. We haven't tested the orbital moments against measurements.", "The remaining notes are on the crystal's structure and ground state.", "r²SCAN puts the magnetic metals Cr, Fe and Co too low in energy beside many of their compounds, so one that has been made can seem unstable, most of all where that element is among its competing phases.", "r²SCAN can give a metal moments that are too large, or that the real one lacks, and can choose the wrong order.", "r²SCAN's large moments on Cr made several metals' volumes over 5% too large in our tests."], "structure": {"cell": {"a": 3.041, "b": 4.25, "c": 8.615}, "sites": [["Cr", "4i", 0, 0, 0.2419], ["Mn", "2b", 0, 0.5, 0.5], ["Al", "2d", 0.5, 0, 0.5]], "relaxed_in": "r²SCAN", "starting_structure": "a calculated one from the Alexandria database"}, "values": {"anisotropy_constant_MJ_per_m3": 0.082, "anisotropy_energy_meV_per_magnetic_atom": 0.0094, "easy_axis": "a", "hard_axis": "b", "direction_is_clear_of_the_k_point_error": true, "orbital_moments_μB": {"spins along a": {"Cr": -0.01, "Mn": 0.009}, "spins along c": {"Cr": -0.011, "Mn": 0.012}}}, "ground_state": {"method": "r²SCAN", "program": "dft", "energy_above_hull_meV_per_atom": 45, "magnetic_order": "antiferromagnetic"}, "notes_on_the_results": {"notes": ["Spin–orbit coupling is added to the collinear state by second variation. In r²SCAN the spin moments within atomic spheres are Cr ±2.85, Mn ±3.41, Al ±0.06 μB. The magnetic atoms are taken to be those of Cr and Mn.", "The easiest direction is a. Spins along c cost 0.0094 meV per magnetic atom more, and along b, the hardest, 0.0256. The barrier between the first two is K = 0.082 MJ/m³, to within about 0.023 from the k-points and how they are summed.", "In meV per magnetic atom, the energy along c less that along a is made of −0.0252 from spin–orbit coupling in second variation with smearing, +0.0013 from removing the smearing and +0.0334 from the dipolar fields between the atoms (without a sample's shape). Half the change in each element's spin–orbit energy is Cr +0.0155, Mn −0.0377, Al −0.0034. That splits what two elements cause together equally between them, and would add up to the first part if second order were exact.", "Orbital moments are means over a site's atoms, projected on orthogonalised (Löwdin) atomic orbitals, in second variation, and positive where parallel to the atom's spin.", "The dipolar part is summed over the spin density of the run without spin–orbit coupling. It leaves out each atom's field on itself, taking an atom to be all the points that lie nearest to it. With touching spheres as the atoms, it would be +0.0327 meV per magnetic atom, in place of +0.0334.", "In its projected form, r²SCAN sees the spin density only along the direction that is being tested, so a tilt of the spins away from that direction has no exchange field.", "The finest k-mesh has 3,920 points. The directions' energies are summed on it by tetrahedra, which have no smearing but converge more slowly with the k-mesh. The density, the spin and orbital moments and the elements' shares have a Gaussian smearing of 0.1 eV. The PAW data and the cutoff, of 528 eV, are the defaults of the DFT code."]}, "run_times": {"this_property": ["r²SCAN single point (8 atoms, 490 k-points, spin-polarised): 19 s on 4 vCPUs (Intel Xeon).", "NumPy and SciPy, dipolar sum over the spin density: 3 s on 4 vCPUs (Intel Xeon).", "r²SCAN single point with force-theorem magnetic anisotropy, continued from the converged state (8 atoms, 490 k-points, 3,920-point k-mesh for the non-self-consistent bands, spin-polarised): 4.1 min on 4 vCPUs (Intel Xeon).", "Together these used 18 vCPU-minutes."]}}